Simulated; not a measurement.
{"formula": "C20H31N8O11V3Zn2", "space_group": "P1", "property": "surface energy and band edges", "of": {"face": "(0 1 0)", "terminations": ["O (out of OH), with VO (out of VOCHN) at 1.53 Å, 2 O (out of ZnO2) at 2.18 Å, O at 2.47 Å, O at 2.62 Å, 2 V at 3.00 Å, O at 3.63 Å, H at 3.85 Å, Zn at 3.94 Å, O at 4.10 Å, C at 4.22 Å, N (out of HN) at 4.39 Å and OCH at 4.57 Å beneath it as cut", "H (out of HN), with O (out of OH) at 0.57 Å, H at 2.05 Å, Zn (out of ZnO2) at 2.22 Å, C at 2.52 Å, CHN (out of VOCHN) at 2.86 Å, CH2N at 3.36 Å, H2N at 3.73 Å, 2 C at 3.98 Å, H (out of OH) at 4.38 Å and H at 4.60 Å beneath it as cut"]}, "method": {"name": "r²SCAN+rVV10 on a slab", "program": "dft"}, "notes": ["The cut isn't flat, but goes round some atoms.", "The slab's two sides differ, so its energy and stress are their means, and any pair of numbers is in the order of the terminations.", "The slab is bare and stoichiometric. A learned potential (PET-OMat) chose its cut.", "The remaining notes are on the crystal's structure and ground state.", "The gap in r²SCAN+rVV10 is typically 20 to 30% too narrow, by our tests."], "caution": "Some of these results are doubtful; see the notes after them.", "values": {"mean_surface_energy_J_per_m2": null, "ionisation_energy_eV": null, "electron_affinity_eV": null}, "structure": {"cell": {"a": 8.271, "b": 9.644, "c": 9.69, "alpha": 67.17, "beta": 83.82, "gamma": 83.66}, "sites": [["Zn", "1a", 0.0072, 0.0034, -0.0042], ["Zn", "1a", 0.2169, 0.2084, 0.6722], ["V", "1a", 0.1379, 0.9358, 0.5697], ["V", "1a", 0.4255, 0.1043, 0.3488], ["V", "1a", 0.847, 0.1006, 0.3066], ["C", "1a", 0.0145, 0.4091, 0.4161], ["C", "1a", 0.0389, 0.5091, 0.5777], ["C", "1a", 0.1986, 0.6959, 0.0519], ["C", "1a", 0.2305, 0.8005, 0.2083], ["C", "1a", 0.2863, 0.5927, 0.1642], ["C", "1a", 0.3928, 0.5967, 0.3985], ["C", "1a", 0.455, 0.3088, 0.8088], ["C", "1a", 0.5444, 0.9228, 0.9279], ["C", "1a", 0.5514, 0.6402, 0.8043], ["C", "1a", 0.5871, 0.2397, 0.6374], ["C", "1a", 0.5693, 0.636, 0.3711], ["C", "1a", 0.5773, 0.8078, 0.7316], ["C", "1a", 0.6507, 0.9695, 0.9965], ["C", "1a", 0.6824, 0.373, 0.9178], ["C", "1a", 0.6656, 0.5755, 0.261], ["C", "1a", 0.6996, 0.2797, 0.7058], ["C", "1a", 0.7081, 0.5409, 0.8509], ["C", "1a", 0.7952, 0.8794, 0.8455], ["C", "1a", 0.8428, 0.6124, 0.2327], ["C", "1a", 0.9482, 0.6116, 0.4681], ["O", "1a", 0.0874, 0.1892, 0.8651], ["O", "1a", 0.1372, 0.3624, 0.0274], ["O", "1a", 0.0935, 0.7636, 0.6612], ["O", "1a", 0.1748, 0.0057, 0.6972], ["O", "1a", 0.3159, 0.9366, 0.4468], ["O", "1a", 0.3532, 0.2261, 0.4239], ["O", "1a", 0.3887, 0.1729, 0.1709], ["O", "1a", 0.641, 0.0595, 0.3718], ["O", "1a", 0.8574, 0.2817, 0.2157], ["O", "1a", 0.9173, 0.0127, 0.1919], ["O", "1a", 0.9699, 0.0422, 0.4632], ["N", "1a", 0.0801, 0.3838, 0.5432], ["N", "1a", 0.164, 0.8251, 0.0814], ["N", "1a", 0.3053, 0.6612, 0.2617], ["N", "1a", 0.4342, 0.2584, 0.7029], ["N", "1a", 0.6136, 0.3229, 0.8139], ["N", "1a", 0.638, 0.8665, 0.8327], ["N", "1a", 0.8073, 0.9423, 0.9435], ["N", "1a", 0.9329, 0.5459, 0.3674], ["H", "1a", 0.0229, 0.3334, 0.3576], ["H", "1a", 0.0354, 0.3426, 0.0907], ["H", "1a", 0.0788, 0.5188, 0.6755], ["H", "1a", 0.1066, 0.2533, 0.918], ["H", "1a", 0.1581, 0.6854, 0.9544], ["H", "1a", 0.2207, 0.2938, 0.0907], ["H", "1a", 0.2263, 0.8787, 0.2639], ["H", "1a", 0.3316, 0.4773, 0.1868], ["H", "1a", 0.3272, 0.6389, 0.4799], ["H", "1a", 0.3601, 0.3335, 0.8831], ["H", "1a", 0.3858, 0.4749, 0.4402], ["H", "1a", 0.4131, 0.928, 0.9345], ["H", "1a", 0.4622, 0.6196, 0.9008], ["H", "1a", 0.463, 0.8731, 0.6941], ["H", "1a", 0.4953, 0.6124, 0.7218], ["H", "1a", 0.5746, 0.7586, 0.3317], ["H", "1a", 0.6045, 0.1982, 0.5481], ["H", "1a", 0.599, 0.3442, 0.0185], ["H", "1a", 0.612, 0.6255, 0.1522], ["H", "1a", 0.625, 1.0224, 0.077], ["H", "1a", 0.6227, 0.5863, 0.4801], ["H", "1a", 0.6595, 0.4532, 0.3001], ["H", "1a", 0.6647, 0.8318, 0.6339], ["H", "1a", 0.7623, 0.5655, 0.9363], ["H", "1a", 0.7981, 0.3069, 0.9482], ["H", "1a", 0.7979, 0.5648, 0.7547], ["H", "1a", 0.8308, 0.2771, 0.6922], ["H", "1a", 0.8516, 0.7339, 0.1917], ["H", "1a", 0.8951, 0.8407, 0.7847], ["H", "1a", 0.9054, 0.5712, 0.1497], ["H", "1a", 0.8978, 0.7247, 0.4499]], "relaxed_in": "r²SCAN+rVV10", "starting_structure": "a measured one from the Crystallography Open Database", "slab": {"atoms": 225, "thickness_A": 26.6, "surface_cell": {"a": 8.27, "b": 9.69, "gamma": 96.2}}}, "ground_state": {"method": "r²SCAN+rVV10", "program": "dft", "energy_above_hull_meV_per_atom": 135, "magnetic_order": "none"}, "notes_on_the_results": {"notes": ["As cut, the slab seems to have an electric field inside, from a polar cut or from charge that passes between its sides, and it wasn't relaxed. Another termination of this face needn't have one. Such a field tilts a slab's levels, and makes its energy depend on its thickness. So its figures are unreliable, and none is given as a value.", "The cut breaks 2.5 Zn–O (2.00 Å) bonds per nm², besides 1.3 H···O (1.81 Å) hydrogen bonds, for the two new faces together.", "The remaining notes are on the crystal's structure and ground state.", "Its volume ends 6% smaller than in the measured structure from which it began."], "on_the_method": {"known_error": "None applies, since it gives no value."}}, "run_times": {"this_property": ["The learned potential PET-OMat, first guess at the structure, which DFT may not use (75 atoms): 74 s on 4 vCPUs (AMD EPYC).", "The learned potential PET-OMat, screening and relaxations of candidate slabs, 10 runs: from 6 s (at most 128 atoms) to 25 min (at most 200 atoms, 11 faces) on 16 vCPUs, summing to 66 min.", "r²SCAN+rVV10 single point, 23 runs: from 15 s (75 atoms, 16 k-points) to 11 min (225 atoms, 42 k-points, cell with vacuum) on 16 vCPUs, summing to 91 min.", "r²SCAN+rVV10 relaxation in a fixed cell, 6 runs (cell with vacuum): from 1.8 min (150 atoms, 4 k-points, 14 steps) to 32 min (225 atoms, 16 k-points, 36 steps) on 16 vCPUs (AMD EPYC), summing to 60 min.", "HSE06 single point with band energies (75 atoms, 12 k-points, bands at 1 k-point): 46 s on 32 vCPUs (AMD EPYC).", "r²SCAN+rVV10 single point with band energies, 3 runs: from 12 s (75 atoms, 12 k-points, bands at 1 k-point) to 7.8 min (225 atoms, 30 k-points, bands at 14 k-points, cell with vacuum) on 16 vCPUs (AMD EPYC), summing to 8.4 min.", "HSE06 single point (150 atoms, 9 k-points, cell with vacuum): 10 min on 16 vCPUs (AMD EPYC).", "Together these used 63 vCPU-hours.", "These runs were for 5 cuts of its faces together."]}}